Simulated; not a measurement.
{"material": "amorphous In₄₅Sn₃₄Si₂₁ oxide", "family": "amorphous oxide semiconductors", "design": {"base": "In", "second": "Sn", "second_percent": 34, "third": "Si", "third_percent": 21, "fourth": null, "fourth_percent": 0}, "nominal_atomic_percent": {"In": 16.22, "O": 63.96, "Si": 7.57, "Sn": 12.25}, "method": "The learned potential PET-MAD-S 1.6 cooled 6 melts of about 98 atoms (starting temperature 3400 to 4200 K) at 75 to 92 K/ps, with its pressure corrected to DFT's, to 45% of their starting temperature, and then to 300 K in a few ps. r²SCAN+rVV10 then relaxed each glass's atoms and volume at 0 K. Springs kept the hot anions from pairing. So fast a quench leaves more disorder than a real glass has, and the composition may really crystallise or unmix. VASP then calculated the cells in r²SCAN+rVV10 at one k-point, without spin. A cell counts as relaxed if no force is over 0.15 eV/Å. A learned potential proposes how the ions follow a strain or a field, and directions in which it slides are pinned. That can leave one cell's modulus a fifth too high. The moduli are Voigt's averages, an upper bound. Neighbours are counted within 1.32 times the cation's usual distance to its three nearest anions, and their means are over the cations. The mean bond length averages each kind of bond's median. The formation energy is from the elements' crystals and molecules, whose runs had their own cutoff and k-meshes, with no correction. The electrons' responses are plain r²SCAN's. ε∞ is from our DFT code, by perturbation theory on a 3×3×3 mesh, with the cells as VASP had relaxed them. The ions' part of κ is VASP's, with Born charges from a finite field at one k-point. The spectrum is VASP's, of independent electrons on a 3×3×3 mesh, with the empty bands raised by HSE06's shift. Tauc's line is fitted where α is 30,000 to 200,000 per cm, and no gap is given where it ends well below the cells' lowest transitions. The index is at 633 nm, from our DFT code's ε∞, with that spectrum's dispersion.", "check_against_measurements": {"summary": "Against measurements on dense films and bulk glasses of oxides and oxynitrides, this method's mean error, and its root-mean-square error in a change, were: density 1% low and 5% (45 cases); Young's modulus 18% low and 21% (29 cases); index 1% high and 3% (34 cases); dielectric constant κ 3% low and 37% (76 cases); Tauc gap 13% low and 23% (31 cases, and 1 with no value). Over amorphous materials of all sorts, they were 1% high and 2% for 50 bond lengths, and 1% high and 13% for 53 coordination numbers. No formation energy or thermal conductivity was compared. Those cases had ε∞ from VASP's finite field at one k-point, so the index and κ with our DFT code's ε∞ haven't been compared with measurements.", "properties": {"density": {"bar": "met", "least_change_taken_as_resolved": "12%"}, "Young's modulus": {"bar": "missed, with an error in a change of 21% (23% among films), against a bar of 11% and 64% for predicting no change", "least_change_taken_as_resolved": "26%"}, "refractive index": {"bar": "missed, with an error in a change of 4.1% among films, against a bar of 3.5% and 19% for predicting no change", "least_change_taken_as_resolved": "7%"}, "dielectric constant κ": {"bar": "missed, with an error in a change of 37% (45% among films), against a bar of 15% and 90% for predicting no change", "least_change_taken_as_resolved": "57%"}, "mean bond length": {"bar": "missed, with an error in a change of 2.7% among films, against a bar of 2% and 22% for predicting no change", "least_change_taken_as_resolved": "4%"}, "mean coordination number": {"bar": "missed, with an error in a change of 13% (15% among films), against a bar of 10% and 69% for predicting no change", "least_change_taken_as_resolved": "17%"}}}, "density_g_per_cm3": {"mean": 5.867, "standard_error": 0.053, "cells": 6}, "youngs_modulus_gpa": {"mean": 109.445, "standard_error": 6.497, "cells": 6}, "refractive_index": {"mean": 2.003, "standard_error": 0.012, "cells": 4}, "static_dielectric_constant": {"mean": 12.795, "standard_error": 0.5, "cells": 4}, "tauc_gap_ev": {"mean": 2.77, "standard_error": 0.052, "cells": 4}, "mean_coordination": {"mean": 5.427, "standard_error": 0.058, "cells": 6}, "mean_bond_length_angstrom": {"mean": 2.044, "standard_error": 0.004, "cells": 6}, "formation_energy_ev_per_atom": {"mean": -2.03, "standard_error": 0.011, "cells": 6}, "reuss_lower_bound_on_youngs_modulus_gpa": 101.838, "neighbours": {"In": {"O": {"number": 5.802, "median_distance_angstrom": 2.163}}, "O": {"In": {"number": 1.474, "median_distance_angstrom": 2.163}, "Si": {"number": 0.487, "median_distance_angstrom": 1.642}, "Sn": {"number": 1.098, "median_distance_angstrom": 2.061}}, "Si": {"O": {"number": 4.089, "median_distance_angstrom": 1.642}}, "Sn": {"O": {"number": 5.764, "median_distance_angstrom": 2.061}}}, "spectrum": {"note": "Near and below the gap it includes the defect states that so fast a quench leaves.", "photon_energy_ev": [1.8, 2.3, 2.8, 3.3, 3.8, 4.3, 4.8, 5.3, 5.8], "epsilon_2": [0.0, 0.0, 0.022, 0.139, 0.408, 0.721, 1.003, 1.325, 1.481]}, "notes_on_the_results": {"remarks": ["HSE06's highest filled and lowest empty levels at Γ, which may be a defect's, lie 2.81, 2.48, 2.83, 2.57 eV apart in the cells. It puts the six levels on each side of the gap 1.13 eV further apart, on average, than r²SCAN does.", "Tauc's line is fitted to the cells' mean r²SCAN spectrum of independent electrons, raised by that much, where α is 30,000 to 200,000 cm⁻¹. α first reaches 10,000 cm⁻¹ at 3.30 eV and 100,000 cm⁻¹ at 4.60 eV.", "The cells' own indices are 2.002, 2.013, 1.970, 2.026, and those cells' mean density is 5.902 g/cm³."]}, "run_times": ["r²SCAN response to a field in our DFT code, 4 runs (97 to 100 atoms): 25 to 31 s each on one H100."]}